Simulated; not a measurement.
{"material": "amorphous ZrO₂", "defect": "interstitial O", "method": "These results are calculated by density functional theory, in the hybrid HSE06 unless a key names another functional. The film is modelled by 6 periodic cells, with no surface, which were chosen from 12 for a low energy and a wide gap. First the learned potential PET-MAD-S 1.6 quenched them from the melt at about 70 K/ps, with springs to keep hot anions from pairing. r²SCAN then aged each by keeping whichever of over 100 local disturbances lowered it, and r²SCAN+rVV10 relaxed it to zero stress. Plain r²SCAN then relaxed its atoms once more. Each site is a random hollow of a cell. The film only relaxes about the defect, and isn't melted or annealed with it. The search can move the defect by a bond or more, and to another place at each charge. Our plane-wave PAW DFT code relaxed each charge at fixed volume and spin, first in r²SCAN (500 eV) from distorted starts and from the neighbouring charges' structures, and then in HSE06 (450 eV) from the best of those, at Γ. Spin–orbit coupling and zero-point motion are left out. Charged cells have Kumagai and Oba's correction, and vertical levels that of Gake et al., both in our own code, with the film's dielectric constants from perturbation theory in r²SCAN, at Γ in one to three of its cells.", "known_error": "In our tests, mostly on vacancies, H and main-group guests in oxides and nitrides, a site's thermodynamic level in HSE06 moved by 0.05 eV in VASP at the same structures (root mean square), by 0.2 in a cell four times as large, and by 0.2 with 60% more starts, which moved a mean of six sites by 0.1. Most hardly moved, and a few by 1 eV or more. Those starts moved HSE06's vertical levels by 0.4 eV, and formation energies in both HSE06 and r²SCAN by 0.2, apart from two sites in Si₃N₄. Where we compared them, HSE06's gaps of such cells lay from about 1.5 eV under measured ones (SiO₂ and AlN) to about 1 over (Nb₂O₅), so whether a level near an edge is in a real film's gap isn't settled.", "check_against_measurements": "In HSE06, eleven vertical levels in amorphous oxides were 0.9 eV from measured absorption, photoemission and detrapping energies (root mean square), which misses our bar of 0.6, though an absorption also has the attraction that these leave out. The error in a change was 1.2 eV, against 2.1 for predicting none. HSE06's thermodynamic levels in two silicate glasses failed against redox potentials in melts: under 80% of pairs were in order, and changes were worse than predicting none. A melt compensates each charge and these cells don't, and the errors follow the defect's charge, by about 1 eV for each unit.", "definitions": "A level is the Fermi level at which two relaxed charges are equal in energy, whatever barrier lies between them. A vertical level keeps the atoms of its first charge, and has no attraction between electron and hole. Each method's edges are its own highest filled and lowest empty levels of the same cell with nothing added. They can be tail states, and they and the film's own traps can lie on the miscoordinated atoms that a fast quench leaves. U is the level at which a charge gains an electron less that at which it loses one. It is given only at sites where every carrier is on or beside the defect, so its mean needn't be the difference of the mean levels. A carrier counts as spread if under about half of it lies in a sphere of 15 atoms' volume. So small a cell can't hold a shallow, hydrogen-like state. A state with no unpaired electron is spin-restricted. Each method has its own state of each charge, which is the lowest that it found, except that one with a spread carrier has to be 0.7 eV lower to count, and one with a carrier trapped elsewhere 0.5 eV. Charges that weren't tried can be lower, as the film itself can trap further carriers. A bond is any contact within 0.45 Å of the covalent radii's sum that no third atom bridges at over 80°. Formation energies have the Fermi level at the method's own valence edge, and exchange atoms with O₂ molecules. They leave out what the glass itself gained, where undoing the defect shows a gain. An atom's spin or share is that in its Voronoi cell.", "charges_tried": ["+1", "0", "−1", "−2"], "site": "5 of 6", "place_angstrom": [0.27, 3.94, 2.27], "the_host_cells_atoms_by_number_of_bonds_in_r2scan": {"O": {"2": 2, "3": 42, "4": 27, "5": 1}, "Zr": {"5": 1, "6": 13, "7": 16, "8": 6}}, "structure_before_relaxing_made_from_the_r2scan_host": {"lattice_angstrom": [[11.204, 0.225, 0.148], [0.222, 10.818, -0.21], [0.147, -0.21, 11.094]], "positions_angstrom": {"O1": [10.89, 10.2, 6.5], "O2": [0.36, 4.47, 8.98], "O3": [2.7, 1.7, 4.26], "O4": [1.97, 10.28, 7.81], "O5": [10.08, 2.82, 10.54], "O6": [5.48, 2.83, 4.78], "O7": [5.04, 0.45, 3.21], "O8": [6.17, 8.89, 4.09], "O9": [1.92, 9.09, 10.5], "O10": [4.14, 3.15, 9.76], "O11": [0.84, 1.11, 2.37], "O12": [7.77, 1.85, 2.73], "O13": [2.63, 1.55, 0.39], "O14": [1.19, 3.8, 0.32], "O15": [4.67, 7.08, 9.78], "O16": [3.24, 2.9, 6.46], "O17": [1.28, 7.68, 4.29], "O18": [2.52, 5.21, 7.84], "O19": [7.47, 0.06, 6.06], "O20": [2.7, 5.44, 1.47], "O21": [10.28, 1.81, 4.56], "O22": [6.87, 7.38, 0.7], "O23": [0.3, 4.13, 6.04], "O24": [10.19, 2.56, 7.76], "O25": [10.8, 9.93, 1.43], "O26": [4.38, 7.54, 1.71], "O27": [7.12, 6.85, 3.22], "O28": [11.03, 7.25, 10.78], "O29": [4.79, 0.23, 5.97], "O30": [9.69, 4.94, 4.52], "O31": [9.7, 10.87, 9.05], "O32": [9.7, 5.46, 0.85], "O33": [10.07, 2.91, 2.05], "O34": [9.14, 7.84, 1.9], "O35": [2.51, 10.11, 5.38], "O36": [2.15, 5.13, 4.26], "O37": [9.0, 8.88, 10.55], "O38": [9.23, 0.97, 0.76], "O39": [6.36, 2.26, 7.9], "O40": [8.51, 8.19, 6.68], "O41": [6.8, 10.05, 9.03], "O42": [8.43, 10.26, 3.4], "O43": [9.81, 7.74, 4.38], "O44": [4.18, 0.34, 8.48], "O45": [7.2, 5.64, 5.64], "O46": [0.42, 6.78, 6.59], "O47": [3.89, 7.79, 4.62], "O48": [4.35, 9.53, 10.66], "O49": [1.83, 1.82, 8.64], "O50": [10.95, 10.18, 3.94], "O51": [1.6, 7.66, 1.62], "O52": [2.91, 10.03, 2.82], "O53": [8.48, 4.42, 7.31], "O54": [7.82, 2.66, 5.45], "O55": [4.72, 5.53, 3.45], "O56": [4.66, 5.13, 5.95], "O57": [5.74, 7.42, 6.9], "O58": [7.32, 7.23, 9.29], "O59": [0.99, 1.46, 6.32], "O60": [2.79, 7.69, 7.61], "O61": [0.53, 0.34, 10.2], "O62": [7.14, 1.96, 10.75], "O63": [0.31, 8.46, 8.47], "O64": [6.81, 9.99, 0.74], "O65": [9.6, 6.25, 8.82], "O66": [7.54, 4.67, 2.09], "O67": [2.15, 6.25, 10.26], "O68": [5.98, 4.94, 8.21], "O69": [3.77, 3.03, 2.38], "O70": [11.19, 6.23, 2.79], "O71": [7.97, 4.44, 10.28], "O72": [5.27, 4.54, 0.44], "Zr73": [6.42, 3.89, 6.37], "Zr74": [3.07, 7.94, 0.08], "Zr75": [6.74, 1.24, 4.27], "Zr76": [5.82, 5.89, 1.76], "Zr77": [6.13, 8.51, 10.31], "Zr78": [9.62, 4.12, 9.04], "Zr79": [8.42, 3.24, 0.89], "Zr80": [3.2, 1.03, 2.34], "Zr81": [0.26, 2.06, 0.53], "Zr82": [7.96, 0.06, 10.62], "Zr83": [11.11, 0.8, 8.26], "Zr84": [11.08, 8.49, 2.81], "Zr85": [0.84, 6.49, 8.65], "Zr86": [8.92, 6.85, 10.73], "Zr87": [10.99, 9.47, 10.43], "Zr88": [6.07, 3.49, 9.68], "Zr89": [9.68, 0.8, 2.75], "Zr90": [4.27, 6.28, 7.85], "Zr91": [3.67, 3.69, 4.51], "Zr92": [6.09, 0.3, 7.6], "Zr93": [0.67, 5.75, 0.69], "Zr94": [7.34, 8.83, 2.36], "Zr95": [0.93, 0.61, 4.47], "Zr96": [1.55, 3.49, 7.53], "Zr97": [9.26, 9.5, 5.44], "Zr98": [7.84, 6.55, 7.5], "Zr99": [3.29, 3.73, 0.51], "Zr100": [2.96, 0.88, 6.88], "Zr101": [2.69, -0.08, 9.9], "Zr102": [9.7, 3.31, 5.79], "Zr103": [1.42, 8.63, 6.53], "Zr104": [9.01, 5.92, 2.86], "Zr105": [5.75, 6.85, 4.9], "Zr106": [2.85, 6.77, 3.14], "Zr107": [4.32, 9.78, 4.24], "Zr108": [0.25, 5.83, 4.84], "O109": [0.27, 3.94, 2.27]}}, "gap_in_hse06_ev": 5.26, "gap_in_r2scan_ev": 4.09, "levels": [{"charges": "+1/0", "above_valence_edge_in_hse06_ev": 0.93, "below_conduction_edge_in_hse06_ev": 4.33, "above_valence_edge_in_r2scan_ev": 0.23}, {"charges": "0/−1", "above_valence_edge_in_hse06_ev": 2.88, "below_conduction_edge_in_hse06_ev": 2.38, "above_valence_edge_in_r2scan_ev": 1.78}, {"charges": "−1/−2", "above_valence_edge_in_hse06_ev": 1.77, "below_conduction_edge_in_hse06_ev": 3.49, "above_valence_edge_in_r2scan_ev": 1.03}, {"charges": "0/−2", "above_valence_edge_in_hse06_ev": 2.33, "below_conduction_edge_in_hse06_ev": 2.93, "above_valence_edge_in_r2scan_ev": 1.4}], "vertical_levels": [{"from_charge": "+1", "to_charge": "0", "above_valence_edge_in_hse06_ev": 2.46, "below_conduction_edge_in_hse06_ev": 2.8}, {"from_charge": "−1", "to_charge": "0", "above_valence_edge_in_hse06_ev": -0.01, "below_conduction_edge_in_hse06_ev": 5.27, "notes_on_hse06": ["Here it lies within the valence band."]}, {"from_charge": "−1", "to_charge": "−2", "above_valence_edge_in_hse06_ev": 3.81, "below_conduction_edge_in_hse06_ev": 1.45}, {"from_charge": "−2", "to_charge": "−1", "above_valence_edge_in_hse06_ev": 0.43, "below_conduction_edge_in_hse06_ev": 4.83}], "u_by_charge_in_hse06_ev": {"0": 1.95, "−1": -1.11}, "states_in_hse06": [{"charge": "+1", "unpaired_electrons": 1, "carriers": "on or beside the defect", "lowest_of_the_charges_tried_at_fermi_levels": "below 0.93 eV", "formation_energy_in_hse06_ev": -0.49, "formation_energy_in_r2scan_ev": 0.04, "correction_included_in_hse06_ev": 0.17, "bonds_of_the_added_O": "Zr at 2.00, Zr at 2.07, Zr at 2.07 Å", "O_atoms_that_moved_over_1.2_angstrom_and_may_have_moved_the_defect": 2, "new_bonds_between_anions": ["O10–O14 at 1.32 Å"], "atoms_with_most_spin": [{"atom": "O10", "spin": 0.46, "from_the_added_atom_angstrom": 3.8, "bonds": "O at 1.32, Zr at 2.18, Zr at 2.46 Å"}, {"atom": "O14", "spin": 0.45, "from_the_added_atom_angstrom": 3.3, "bonds": "O at 1.32, Zr at 2.29, Zr at 2.33 Å"}], "unpaired_electrons_tried_in_either_method": [1, 3], "starts": {"HSE06": 1, "r²SCAN": 20}, "largest_force_ev_per_angstrom": 0.031, "relaxed_positions_of_atoms_that_moved_over_0.15_angstrom": {"O10": [4.59, 2.21, 10.12], "O14": [3.84, 3.45, -1.54], "O20": [2.6, 5.33, 1.61], "O72": [5.13, 4.58, 0.29], "Zr88": [6.26, 3.55, 9.68], "Zr99": [3.2, 3.73, 0.68], "O109": [1.16, 3.8, 0.31]}}, {"charge": "0", "unpaired_electrons": 0, "carriers": "on or beside the defect", "lowest_of_the_charges_tried_at_fermi_levels": "above 0.93 eV and below 2.33 eV", "formation_energy_in_hse06_ev": 0.44, "formation_energy_in_r2scan_ev": 0.27, "bonds_of_the_added_O": "Zr at 2.00, Zr at 2.06, Zr at 2.09 Å", "O_atoms_that_moved_over_1.2_angstrom_and_may_have_moved_the_defect": 2, "new_bonds_between_anions": ["O10–O14 at 1.46 Å"], "other_minima": [{"uncorrected_energy_over_this_in_hse06_ev": 0.37, "unpaired_electrons": 0}], "unpaired_electrons_tried_in_either_method": [0, 2], "starts": {"HSE06": 3, "r²SCAN": 26}, "largest_force_ev_per_angstrom": 0.027, "relaxed_positions_of_atoms_that_moved_over_0.15_angstrom": {"O10": [4.6, 2.22, 10.3], "O13": [2.46, 1.53, 0.47], "O14": [3.82, 3.52, -1.53], "O72": [5.16, 4.67, 0.33], "O109": [1.17, 3.8, 0.29]}}, {"charge": "−1", "unpaired_electrons": 1, "carriers": "on or beside the defect", "formation_energy_in_hse06_ev": 3.32, "formation_energy_in_r2scan_ev": 2.04, "correction_included_in_hse06_ev": 0.0, "bonds_of_the_added_O": "Zr at 1.99, Zr at 2.05, Zr at 2.12 Å", "O_atoms_that_moved_over_1.2_angstrom_and_may_have_moved_the_defect": 3, "atoms_with_most_spin": [{"atom": "O10", "spin": 0.6, "from_the_added_atom_angstrom": 3.8, "bonds": "Zr at 2.06, Zr at 2.14 Å"}, {"atom": "O14", "spin": 0.42, "from_the_added_atom_angstrom": 3.3, "bonds": "Zr at 2.11, Zr at 2.14, Zr at 2.68 Å"}], "unpaired_electrons_tried_in_either_method": [1], "starts": {"HSE06": 1, "r²SCAN": 21}, "largest_force_ev_per_angstrom": 0.02, "relaxed_positions_of_atoms_that_moved_over_0.15_angstrom": {"O10": [4.6, 2.14, 10.3], "O13": [2.44, 1.53, 0.48], "O14": [3.82, 4.26, -1.56], "O18": [2.36, 5.31, 7.7], "O44": [4.17, 0.21, 8.39], "O60": [2.97, 7.73, 7.46], "Zr85": [0.69, 6.44, 8.62], "O109": [1.18, 3.79, 0.32]}}, {"charge": "−2", "unpaired_electrons": 0, "lowest_of_the_charges_tried_at_fermi_levels": "above 2.33 eV", "formation_energy_in_hse06_ev": 5.09, "formation_energy_in_r2scan_ev": 3.07, "correction_included_in_hse06_ev": 0.14, "bonds_of_the_added_O": "Zr at 2.01, Zr at 2.05, Zr at 2.14 Å", "O_atoms_that_moved_over_1.2_angstrom_and_may_have_moved_the_defect": 3, "unpaired_electrons_tried_in_either_method": [0], "starts": {"HSE06": 2, "r²SCAN": 13}, "largest_force_ev_per_angstrom": 0.015, "relaxed_positions_of_atoms_that_moved_over_0.15_angstrom": {"O10": [4.64, 2.13, 10.5], "O11": [0.62, 1.08, 2.4], "O13": [2.39, 1.52, 0.5], "O14": [3.93, 4.59, -1.61], "O18": [2.34, 5.21, 7.65], "O44": [4.17, 0.2, 8.41], "O49": [1.99, 1.84, 8.64], "O52": [2.89, 10.19, 2.84], "O57": [5.69, 7.28, 6.97], "O68": [6.14, 4.95, 8.14], "Zr80": [3.37, 1.13, 2.31], "Zr90": [4.2, 5.97, 8.09], "Zr99": [3.33, 3.7, 0.29], "O109": [1.19, 3.81, 0.27]}}]}